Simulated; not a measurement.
{"formula": "Cu3CrS4", "space_group": "P-43m", "property": "phonon spectrum", "method": {"name": "harmonic phonons by finite displacements in r²SCAN", "program": "The DFT code for the forces and phonopy 4.13 for the interpolation, with our own scripts for the force constants and sums", "known_error": "In our tests on crystals that r²SCAN makes magnetic metals, the highest optical frequency at Γ, without any longitudinal shift, was typically 4% from the measured one and at worst 19% (12 crystals), but it gave a stable ferromagnet (hcp Co) a large imaginary mode in two programs."}, "notes": ["The force constants are from frozen waves at 4 distinct wavevectors, on a superlattice that is at least 10 Å across.", "The electrons are smeared by 0.15 eV, which weakens any anomaly that comes from the Fermi surface.", "The sums over the modes are given whether or not the crystal survives to each temperature, and leave out anharmonicity, thermal expansion, the electrons' part and the spins' part.", "The k-points can move a metal's low modes far: in our tests a denser mesh raised one by half in one metal, and made a large imaginary one real in another.", "The spectrum is that of this magnetic state, and weak moments that the real metal lacks could hide an instability.", "An instability that the Fermi surface causes between the calculated wavevectors could be missed, as could a weak one to a uniform strain.", "The Debye temperature is that of a Debye spectrum with the same mean frequency, and can lie far from the usual one, which rests on the sound waves.", "The dispersion's lines are in the reciprocal axes of the conventional cell, and run from Γ up to the wave that doubles the primitive cell. A point with * is interpolated, which is least sure for the lowest branches, and can make a real mode imaginary.", "The remaining notes are on the crystal's structure and ground state.", "Without a U, r²SCAN can turn an insulating sulfide or selenide with moments into a metal, as r²SCAN did GaV₄S₈ in our tests, though most such metals had no gap in HSE06 either.", "r²SCAN can give a metal moments that are too large, or that the real one lacks, and can choose the wrong order."], "values": {"has_imaginary_modes": false, "highest_frequency_cm-1": 432, "optical_frequencies_at_gamma_cm-1": [86, 86, 86, 156, 156, 156, 194, 194, 194, 267, 267, 267, 291, 291, 291, 305, 305, 374, 428, 428, 428], "frequencies_at_zone_boundary_cm-1": {"M": [45, 78, 83, 83, 103, 103, 128, 151, 153, 175, 175, 199, 255, 270, 270, 288, 288, 296, 296, 298, 346, 427, 427, 432], "X": [46, 46, 82, 82, 92, 99, 149, 153, 153, 174, 194, 194, 261, 261, 275, 290, 294, 295, 295, 298, 361, 427, 427, 429], "R": [52, 52, 52, 110, 110, 110, 124, 124, 151, 181, 181, 181, 265, 265, 265, 282, 282, 301, 301, 301, 329, 431, 431, 431]}, "dispersion_cm-1": {"(ζ, 0, 0)": {"ζ = 0": [0, 0, 0, 86, 86, 86, 156, 156, 156, 194, 194, 194, 267, 267, 267, 291, 291, 291, 305, 305, 374, 428, 428, 428], "ζ = 1/8*": [17, 17, 34, 85, 85, 87, 155, 155, 155, 192, 194, 194, 266, 266, 268, 291, 292, 292, 304, 304, 372, 428, 428, 428], "ζ = 1/4*": [31, 31, 65, 84, 84, 89, 152, 154, 154, 186, 194, 194, 264, 264, 271, 290, 294, 294, 301, 302, 368, 428, 428, 429], "ζ = 3/8*": [42, 42, 83, 83, 89, 91, 150, 153, 153, 178, 194, 194, 262, 262, 274, 290, 295, 295, 296, 299, 363, 427, 427, 429], "ζ = 1/2": [46, 46, 82, 82, 92, 99, 149, 153, 153, 174, 194, 194, 261, 261, 275, 290, 294, 295, 295, 298, 361, 427, 427, 429]}, "(ζ, ζ, 0)": {"ζ = 0": [0, 0, 0, 86, 86, 86, 156, 156, 156, 194, 194, 194, 267, 267, 267, 291, 291, 291, 305, 305, 374, 428, 428, 428], "ζ = 1/8*": [24, 33, 40, 84, 85, 88, 154, 155, 155, 191, 193, 194, 265, 267, 267, 291, 292, 293, 303, 303, 370, 428, 428, 428], "ζ = 1/4*": [47, 57, 71, 81, 86, 91, 147, 153, 154, 183, 189, 196, 260, 267, 268, 292, 292, 295, 298, 298, 360, 428, 428, 429], "ζ = 3/8*": [53, 66, 82, 86, 95, 97, 136, 151, 153, 177, 181, 198, 256, 269, 269, 290, 291, 295, 296, 297, 350, 427, 427, 431], "ζ = 1/2": [45, 78, 83, 83, 103, 103, 128, 151, 153, 175, 175, 199, 255, 270, 270, 288, 288, 296, 296, 298, 346, 427, 427, 432]}, "(ζ, ζ, ζ)": {"ζ = 0": [0, 0, 0, 86, 86, 86, 156, 156, 156, 194, 194, 194, 267, 267, 267, 291, 291, 291, 305, 305, 374, 428, 428, 428], "ζ = 1/8*": [36, 36, 46, 83, 87, 87, 153, 153, 155, 191, 191, 194, 266, 266, 266, 292, 293, 293, 302, 302, 368, 428, 428, 428], "ζ = 1/4*": [58, 58, 74, 81, 92, 92, 146, 146, 155, 185, 185, 192, 264, 264, 265, 292, 292, 294, 298, 298, 352, 429, 429, 429], "ζ = 3/8*": [58, 58, 60, 101, 101, 102, 134, 134, 153, 182, 182, 185, 264, 264, 265, 285, 285, 298, 300, 300, 336, 430, 430, 430], "ζ = 1/2": [52, 52, 52, 110, 110, 110, 124, 124, 151, 181, 181, 181, 265, 265, 265, 282, 282, 301, 301, 301, 329, 431, 431, 431]}}, "density_of_states": {"bin_width_cm-1": 25, "percent_of_modes": [0, 2, 9, 11, 2, 6, 7, 12, 0, 0, 12, 20, 1, 2, 3, 0, 0, 12]}, "mean_frequency_cm-1": 223, "mean_frequency_by_element_cm-1": {"Cu": 135, "Cr": 285, "S": 274}, "debye_temperature_of_the_mean_frequency_K": 429, "widest_gap_cm-1": 56, "branch_groups": [{"branches": 6, "range_cm-1": [0, 110], "kinetic_energy_percent": {"Cu": 71, "S": 23}}, {"branches": 3, "range_cm-1": [124, 156], "kinetic_energy_percent": {"Cu": 88}}, {"branches": 3, "range_cm-1": [174, 199], "kinetic_energy_percent": {"Cr": 35, "Cu": 33, "S": 32}}, {"branches": 3, "range_cm-1": [255, 275], "kinetic_energy_percent": {"S": 81, "Cu": 19}}, {"branches": 5, "range_cm-1": [282, 305], "kinetic_energy_percent": {"S": 90}}, {"branches": 1, "range_cm-1": [329, 374], "kinetic_energy_percent": {"S": 99}}, {"branches": 3, "range_cm-1": [427, 432], "kinetic_energy_percent": {"S": 52, "Cr": 46}}], "zero_point_energy_meV_per_atom": 41.6, "vibrational_free_energy_meV_per_atom": {"50 K": 41, "100 K": 38, "200 K": 22, "298 K": -3, "600 K": -122, "1000 K": -337}, "vibrational_entropy_J_per_K_mol_atoms": {"50 K": 3.1, "100 K": 9.2, "200 K": 20.5, "298 K": 28.9, "600 K": 45.3, "1000 K": 57.8}, "isochoric_heat_capacity_J_per_K_mol_atoms": {"50 K": 5.7, "100 K": 12.4, "200 K": 19.7, "298 K": 22.2, "600 K": 24.2, "1000 K": 24.7}, "isochoric_specific_heat_at_298_K_J_per_g_K": 0.479, "mean_on_site_force_constant_N_per_m": {"Cu": 88, "Cr": 307, "S": 160}, "rms_displacement_along_one_axis_at_298_K_Å": {"Cu": 0.119, "Cr": 0.085, "S": 0.1}, "rms_displacement_along_one_axis_at_0_K_Å": {"Cu": 0.051, "Cr": 0.041, "S": 0.051}}, "structure": {"cell": {"a": 5.382}, "sites": [["Cu", "3c", 0, 0.5, 0.5], ["Cr", "1b", 0.5, 0.5, 0.5], ["S", "4e", 0.2655, 0.2655, 0.2655]], "relaxed_in": "r²SCAN", "starting_structure": "a calculated one, made by putting other elements into a structure from the Materials Project or the Crystallography Open Database and relaxing it with the learned potential PET-OMat"}, "ground_state": {"method": "r²SCAN", "program": "dft", "energy_above_hull_meV_per_atom": 46, "magnetic_order": "ferromagnetic"}, "notes_on_the_results": {"notes": ["The zone's boundary is listed only where a wave doubles the cell. The softest mode there has 75% of its kinetic energy on Cu and 25% on S. Cu moves furthest.", "The forces are those of its calculated ferromagnetic order at 0 K."]}, "run_times": {"this_property": ["r²SCAN single point (8 atoms, 864 k-points, spin-polarised): 37 s on 4 vCPUs (AMD EPYC).", "r²SCAN single point, 15 runs (spin-polarised): from 43 s (8 atoms, 864 k-points) to 2.9 min (16 atoms, 432 k-points) on 16 vCPUs (AMD EPYC), summing to 29 min.", "phonopy, phonon spectrum and thermal properties from given force constants (8 atoms): 2 s on 4 vCPUs (Intel Xeon).", "phonopy, phonon density of states from given force constants (8 atoms): 1 s on 4 vCPUs (Intel Xeon).", "phonopy, phonon dispersion from given force constants (8 atoms): 2 s on 4 vCPUs (Intel Xeon).", "Together these used 7.7 vCPU-hours."]}}